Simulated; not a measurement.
{"formula": "FrP3O8", "space_group": "P-3", "property": "spin–orbit splittings at the band edges", "method": {"name": "r²SCAN with spin–orbit coupling", "program": "dft", "known_error": "In our tests on 11 semiconductors with no atom heavier than tellurium, r²SCAN's split-off energies were typically 5% under the measured ones (in Carrier and Wei, arXiv:cond-mat/0403409), while its gaps are usually too narrow, and its spin splittings have had only one test against measurement (Sakano et al., arXiv:1205.3005)."}, "notes": ["The bands, and so the gap, were made self-consistent with spin–orbit coupling, with no atom moved.", "The crystal has an inversion, which with time reversal keeps every level twofold, so no band's spins are split.", "The remaining notes are on the crystal's structure and ground state.", "Nearly all the compounds of Fr from which the hull is built are copies of like elements' compounds, so a missing competing phase is likelier than usual.", "The gap in r²SCAN is typically 20 to 30% too narrow, by our tests."], "structure": {"cell": {"a": 4.558, "c": 9.474}, "sites": [["Fr", "1a", 0, 0, 0], ["P", "1b", 0, 0, 0.5], ["P", "2d", "1/3", "2/3", 0.3364], ["O", "2d", "1/3", "2/3", 0.1803], ["O", "6g", 0.0479, 0.3218, 0.3954]], "relaxed_in": "r²SCAN", "starting_structure": "a guess, made by putting other elements into another crystal's structure, with its cell estimated from like compounds, by learned potentials and a fit to DFT's volumes"}, "values": {"r²SCAN_gap_without_the_coupling_eV": 5.76, "r²SCAN_gap_with_the_coupling_eV": 5.72, "valence_top_at": "A", "conduction_bottom_at": "Γ", "valence_spin_splitting_meV": 0, "valence_spin_splitting_coefficient_α_eV_Å": 0, "conduction_spin_splitting_meV": 0, "conduction_spin_splitting_coefficient_α_eV_Å": 0}, "ground_state": {"method": "r²SCAN", "program": "dft", "energy_above_hull_meV_per_atom": 5, "magnetic_order": "none"}, "notes_on_the_results": {"notes": ["Without the coupling, neither edge is a threefold level that lies clear of the other bands, so no split-off energy is given."]}, "run_times": {"this_property": ["r²SCAN+SOC single point with band energies (12 atoms, 75 k-points, with a search for the band edges over many further k-points): 84 s on 16 vCPUs (Intel Xeon)."]}}